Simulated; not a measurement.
{"formula": "K3Al2(PO4)3", "space_group": "Pna2_1", "property": "Bader charges", "method": {"name": "r²SCAN, with Bader's analysis of the density", "program": "our DFT code", "known_error": "In our tests on over 100 crystals, our DFT code's and VASP's mean charges of an element differed by 0.01 e in the median, and by about 0.3 e at most, in perchlorates, where our DFT code's match a calculation with all the electrons."}, "notes": ["Sites are numbered by element in the order of the structure's list, and are given only where an element's atoms differ by 0.05 e or more.", "A Bader charge is not an oxidation state: in a salt it's usually smaller, and in an alloy it also counts how the atoms share the space.", "Our own script averages the atoms' charges, and gives any maximum of the density on a bond between two like atoms of a non-metal or metalloid to those atoms.", "The remaining notes are on the crystal's structure and ground state.", "The gap in r²SCAN is typically 20 to 30% too narrow, by our tests."], "structure": {"cell": {"a": 8.653, "b": 16.926, "c": 8.468}, "sites": [["K", "4a", 0.0106, 0.0982, 0], ["K", "4a", 0.046, 0.856, 0.0261], ["K", "4a", 0.1763, 0.4914, 0.7239], ["Al", "4a", 0.13, 0.332, 0.1829], ["Al", "4a", 0.1501, 0.6607, 0.194], ["P", "4a", 0.1581, 0.2862, 0.8362], ["P", "4a", 0.2074, 0.6874, 0.8288], ["P", "4a", 0.2382, 0.9976, 0.7561], ["O", "4a", 0.0296, 0.294, 0.7095], ["O", "4a", 0.0395, 0.6614, 0.7933], ["O", "4a", 0.0785, 0.2936, 0.9993], ["O", "4a", 0.0883, 0.0297, 0.6912], ["O", "4a", 0.1278, 0.5599, 0.2254], ["O", "4a", 0.1753, 0.1326, 0.2599], ["O", "4a", 0.2099, 0.4248, 0.1535], ["O", "4a", 0.2161, 0.8454, 0.309], ["O", "4a", 0.2158, 0.1994, 0.8279], ["O", "4a", 0.2219, 0.6903, 0.011], ["O", "4a", 0.2261, 0.7743, 0.7732], ["O", "4a", 0.2349, 0.976, 0.929]], "relaxed_in": "r²SCAN", "starting_structure": "a measured one from the Crystallography Open Database"}, "values": {"mean_charges_e": {"K": 0.89, "Al": 2.59, "P": 3.89, "O": -1.63}, "charges_of_unlike_sites_e": {"O1": -1.65, "O2": -1.65, "O3": -1.65, "O4": -1.59, "O5": -1.65, "O6": -1.58, "O7": -1.65, "O8": -1.58, "O9": -1.64, "O10": -1.65, "O11": -1.65, "O12": -1.59}, "mean_basin_volumes_Å3": {"K": 20.6, "Al": 3.5, "P": 2.8, "O": 18.5}}, "ground_state": {"method": "r²SCAN", "program": "our DFT code", "energy_above_hull_meV_per_atom": 0, "magnetic_order": "none"}, "notes_on_the_results": {"notes": ["The basins leave out 3% of the cell, where the density is under 0.001 electrons per bohr³."]}, "run_times": {"this_property": ["Our DFT code, r²SCAN single point with Bader charges (80 atoms, 36 k-points): 70 s on 16 vCPUs (AMD EPYC)."]}}